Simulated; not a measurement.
{"step": "SiH3N(C(CH3)(NCH(CH3)2))(CH(CH3)2)* → iPr-amd* + SiH3*", "abbreviations": {"iPr-amd": "N,N'-diisopropylacetamidinate, C8H17N2"}, "face": "CoSi₂(111)", "about": "Part of a network of reactions for the thermal atomic layer deposition of CoSi2 on itself. The slab was cut from the crystal at rev-vdW-DF2's lattice (a = 5.349 Å), and is 10.7 Å thick, with its lowest 50% of atoms held and Si outermost. In rev-vdW-DF2 it had the lowest surface energy of 18 endings of 9 low-index faces that aren't polar, each in its smallest cell, at chemical potentials midway between those of the film's equilibria with its two neighbouring solids. In rev-vdW-DF2's tests of this slab with Cl, CO and an adatom, a finer k-mesh than the energies' moved an energy of adsorption by up to 0.02 eV (1.6%), a wider cell (where the site was the same) by 0.01 eV (1.2%), and more held layers by 0.09 eV (7.5%), where the percentages are of those energies' mean size.", "method": "Plane-wave PAW DFT in our DFT code. rev-vdW-DF2 made the structures and vibrations, from starts that learned potentials proposed, and r²SCAN+rVV10, optB88-vdW and RPBE are single points on those structures. optB88-vdW is close kin to rev-vdW-DF2, so their agreement shows little, and RPBE has no dispersion, so it binds large fragments too weakly. A star marks what is adsorbed. Each fragment is alone in its cell on a clean face, where a film that grows is crowded and rough. Energies are electronic, with no zero-point energy unless they say so. The slab is Co48Si96, with its lowest 72 atoms held, in a cell of 1.49 nm² by 30 Å, with a dipole correction. Its k-mesh is 2×2 shifted for structures and 3×3 shifted for energies, which are extrapolated from a Gaussian smearing of 0.2 eV. Each energy had a search for lower electronic states. rev-vdW-DF2's also tested for a magnet, and the other methods have spin only where it found one. Wavenumbers are with the slab held still, so by the reduced mass the stretch of a bond to one of its atoms is too low, by up to about half where that atom is much the lighter. Reactants and products are each at their lowest found, and apart, from runs that aren't among those timed here. For a metal complex that any cycle doses, a whole silane, H2, O2, O3 and N2O, that is only among the forms in which it lands from the gas. Free molecules and solids were relaxed in rev-vdW-DF2 too, in cells and meshes of their own, and each method has one cutoff for them and the slab. Atoms count as bonded within 1.22 times the sum of their covalent radii plus 0.1 Å, and hollows of different stacking aren't told apart.", "search": "The learned potential PET-MAD began 18 scans and 40 guesses with the bonds half made, and refined the lowest, which it also tried at 24 other places. Another learned potential climbed from 32 copies of the lowest tops. DFT tried 2 of the lowest paths, and a lower one may exist. Moves between sites and conformers are taken to be faster than the step. One calculator jumped between all these structures, which is the likely cause of any warning on its trajectory's energy.", "known_errors": ["Against 15 barriers of small molecules on Ru, Rh, Ir and NiAl, derived from measurements (three are those of functionals that match molecular beams, one of them RPBE), the mean absolute error was 0.41 eV (46% of the mean size) in rev-vdW-DF2, 0.50 (55%) in r²SCAN+rVV10, 0.35 (39%) in optB88-vdW and 0.16 (18%) in RPBE. On average rev-vdW-DF2 put the 7 from the gas 0.56 eV (77%) too low, the 5 splittings on the surface 0.29 eV (31%) too low and the 3 recombinations 0.28 eV (22%) too high. In rev-vdW-DF2, 29 differences between them of over 0.2 eV (0.87 on average) were 58% off, and 86% had the right sign. So rev-vdW-DF2 missed our pass mark (0.2 eV and 25%, with differences under 50% off and 85% right in sign). RPBE met it. Trends between faces are barely tested. No measured case had a halogen, a precursor or a large ligand, or was on Mo or a silicide.", "A random 162 steps were searched again on PET-MAD alone, about three times as hard and from another seed. In rev-vdW-DF2 its top was over 0.1 eV lower (about 14% of a typical barrier) in 24, and that much higher in 11. Only 10 of the lower ones were converged saddles that lead to the products, and those were at most 0.5 eV lower.", "As a test of the program alone, VASP made r²SCAN+rVV10 single points on the same structures for 1099 steps of smaller fragments without spin. Its barriers differed from our DFT code's by a mean 0.004 eV (0.6% of their mean size), and by at most 0.03."], "outcome": "The top is a saddle that was converged on DFT's forces, with a negative curvature along its mode. DFT relaxations from its two sides gave the structures before and after it. Those could stop at 0.05 eV/Å, so either may be a shelf and no true minimum.", "top_above_the_reactants_eV": {"rev-vdW-DF2": 0.79, "r²SCAN+rVV10": 0.82, "optB88-vdW": 0.79, "RPBE": 0.63, "range": "0.19 eV, 25% of their mean size (0.03 eV without RPBE)"}, "top_above_the_free_molecule_eV": {"rev-vdW-DF2": -0.19, "r²SCAN+rVV10": -0.3, "optB88-vdW": -0.31, "RPBE": 1.52, "range": "1.83 eV, 316% of their mean size (0.12 eV without RPBE)", "signs": "differ, but only by RPBE's"}, "reaction_energy_eV": {"rev-vdW-DF2": -1.13, "r²SCAN+rVV10": -1.46, "optB88-vdW": -0.95, "RPBE": -0.9, "range": "0.56 eV, 50% of their mean size (0.51 eV without RPBE)", "signs": "agree"}, "rates": {"about": "By transition-state theory, at kT/h over the highest in free energy of the top and the two sides, with no tunnelling, diffusion or count of equivalent paths. Where two fragments meet, a constant is per site, and is to be multiplied by both coverages. The adsorbate's atoms vibrate harmonically on a rigid slab, with imaginary modes and those under 50 cm⁻¹ raised to that, which understates the entropy of what is loosely bound.", "°C": [200, 300, 400], "forward": {"rev-vdW-DF2_zero_point_change_to_the_top_eV": -0.07, "rev-vdW-DF2_prefactor_over_the_top_at_300_°C_per_s": "3.0e+12", "log10_rate_constant_per_s": {"rev-vdW-DF2": [4.7, 6.1, 7.1], "r²SCAN+rVV10": [4.4, 5.9, 6.9], "optB88-vdW": [4.7, 6.1, 7.1], "RPBE": [6.5, 7.6, 8.3], "range": [2.1, 1.7, 1.4], "range_without_RPBE": [0.3, 0.2, 0.2]}}, "backward": {"rev-vdW-DF2_zero_point_change_to_the_top_eV": -0.02, "rev-vdW-DF2_prefactor_over_the_top_at_300_°C_per_s": "2.3e+13", "log10_rate_constant_per_s": {"rev-vdW-DF2": [-6.9, -3.4, -0.9], "r²SCAN+rVV10": [-10.8, -6.6, -3.6], "optB88-vdW": [-5.1, -1.8, 0.5], "RPBE": [-2.8, 0.1, 2.1], "range": [8.0, 6.7, 5.7], "range_without_RPBE": [5.7, 4.8, 4.1]}}, "from_the_gas": {"about": "Of an ideal gas that is trapped at every collision, and then either leaves or takes this step, on 15 sites a nm².", "collisions_per_site_and_s_at_10_Pa": [6200.0, 5600.0, 5200.0], "log10_chance_per_collision": {"rev-vdW-DF2": [-4.8, -5.0, -5.2], "r²SCAN+rVV10": [-3.6, -4.0, -4.3], "optB88-vdW": [-3.5, -4.0, -4.2], "RPBE": [-23.0, -20.1, -18.0], "range": [19.5, 16.1, 13.8], "range_without_RPBE": [1.3, 1.0, 1.0]}}}, "in_rev-vdW-DF2": {"apart": {"SiH3N(C(CH3)(NCH(CH3)2))(CH(CH3)2)*": "N to 1 Si", "iPr-amd*": "N to 1 Si; N to 1 Co and 1 Si", "SiH3*": "Si to 1 Co and 3 Si"}, "along_the_path": {"before": {"eV_against_the_top_on_the_structures_mesh": -0.8, "parting_N17–Si18_Å": 1.82, "bonded": "N to 1 Si"}, "top": {"eV_against_the_top_on_the_structures_mesh": 0.0, "parting_N17–Si18_Å": 2.63, "bonded": "N to 1 Si; Si to 1 Si"}, "after": {"eV_against_the_top_on_the_structures_mesh": -0.44, "parting_N17–Si18_Å": 4.15, "bonded": "N to 1 Si; Si to 1 Si"}}, "at_the_top": {"bonds_to_the_slab_Å": {"N6–Si(s)": [1.78], "Si18–Si(s)": [2.42]}, "own_bonds_Å": {"C1–C5": 1.51, "C5–N6": 1.43, "N6–C7": 1.5, "C7–C9": 1.53, "C7–C13": 1.53, "C5–N17": 1.28, "Si18–H19": 1.5, "Si18–H20": 1.49, "Si18–H21": 1.48, "N17–C22": 1.47, "C22–C24": 1.53, "C22–C28": 1.53}, "bader_charge_e": -0.42, "bader_charges_e": {"C1": 0.0, "C5": 1.0, "N6": -1.38, "C7": 0.33, "C9": 0.01, "C13": 0.02, "N17": -1.12, "Si18": 2.19, "C22": 0.35, "C24": 0.03, "C28": 0.02}, "work_function_eV": {"clean": 5.15, "with_it": 4.32}, "largest_move_of_a_slab_atom_Å": 0.27, "wavenumbers_cm-1": "93i 34 46 59 72 84 93 108 134 148 162 173 182 221 229 232 235 257 271 293 304 337 364 401 429 450 506 522 550 558 656 675 758 792 818 865 874 890 903 914 920 928 932 954 1005 1013 1092 1102 1105 1123 1139 1151 1181 1272 1294 1326 1337 1338 1342 1347 1360 1366 1412 1419 1426 1428 1430 1435 1444 1445 1451 1455 1601 2072 2131 2214 2898 2902 2937 2938 2940 2943 2945 2992 3002 3006 3006 3010 3013 3016 3020 3026 3039", "structure_Å": "C1 0.00 0.00 3.12; H2 -0.35 -0.71 2.37; H3 1.09 0.10 3.03; H4 -0.21 -0.43 4.12; C5 -0.68 1.34 2.96; N6 -1.77 1.41 2.03; C7 -3.11 1.10 2.60; H8 -3.79 1.09 1.72; C9 -3.17 -0.29 3.24; H10 -2.61 -0.33 4.18; H11 -2.78 -1.07 2.56; H12 -4.22 -0.54 3.47; C13 -3.64 2.16 3.56; H14 -3.78 3.12 3.05; H15 -2.95 2.32 4.41; H16 -4.61 1.84 3.95; N17 -0.36 2.40 3.61; Si18 -0.91 4.53 2.17; H19 -0.02 5.49 2.90; H20 -0.12 3.46 1.53; H21 -2.20 4.40 2.90; C22 0.73 2.39 4.58; H23 0.89 1.37 4.98; C24 0.36 3.31 5.74; H25 -0.57 2.98 6.22; H26 0.21 4.34 5.38; H27 1.16 3.32 6.49; C28 2.02 2.85 3.89; H29 2.28 2.19 3.04; H30 1.91 3.87 3.50; H31 2.86 2.83 4.60; Si(s) -1.54 1.48 0.26; Si(s) -1.53 5.36 -0.02"}}, "notes": ["SiH3N(C(CH3)(NCH(CH3)2))(CH(CH3)2)* is taken as it lands from the gas, with no full bond from its Si to the slab. A form with one may be much lower, and may be the one in which it lands on another face.", "Whatever has over nine atoms other than H is in a wider cell than the rest. Each energy is taken against its own cell's clean slab.", "In RPBE the reactant lies above the free molecule at this structure, so that method's rates here mean little."], "run_times": ["a search for a fragment's poses with the learned potential PET-MAD (175 atoms): 2,412 s on 16 vCPUs (Intel Xeon).", "a search for a step's saddles with the learned potential PET-MAD (175 atoms): 4,233 s on 16 vCPUs (AMD EPYC).", "rev-vdW-DF2 search for a saddle and its ends in our DFT code, with the learned potential PET-MAD choosing the steps, 2 runs (175 atoms): 1,098 to 1,401 s each on 16 vCPUs (AMD EPYC, Intel Xeon).", "rev-vdW-DF2 relaxation of a slab in our DFT code (144 atoms): 66 s on 16 vCPUs (AMD EPYC).", "rev-vdW-DF2 single point on a slab in our DFT code, with a search for lower electronic states, 3 runs (144 to 175 atoms): 41 to 734 s each on 16 vCPUs (AMD EPYC).", "r²SCAN+rVV10 single point on a slab in our DFT code, with a search for lower electronic states, 2 runs (144 to 175 atoms): 255 to 256 s each on 16 vCPUs (AMD EPYC).", "optB88-vdW single point on a slab in our DFT code, with a search for lower electronic states, 2 runs (144 to 175 atoms): 76 to 104 s each on 16 vCPUs (AMD EPYC).", "RPBE single point on a slab in our DFT code, with a search for lower electronic states, 2 runs (144 to 175 atoms): 65 to 79 s each on 16 vCPUs (AMD EPYC).", "searches for saddles and their ends with a learned potential, and not DFT (175 atoms): 31 s on one shared H100.", "rev-vdW-DF2 force constants of an adsorbate by finite differences in our DFT code, 6 runs (175 atoms): 747 to 2,195 s each on 16 vCPUs (AMD EPYC, Intel Xeon)."]}